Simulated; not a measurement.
{"series": "Capture at the levels of Cd_Al in α-Al₂O₃", "what_changes": "the charge", "about": "These values are gathered from the members' own records, and the series may have further members that aren't given here. A pair of members is compared in the methods that have both. The methods disagree on it if two put it in opposite orders, each by more than any stated margin, and it's otherwise too close to tell if one is within that margin. Signs are counted likewise. A percentage is null where the mean size is within the margin. Agreement between methods doesn't show that they're right.", "quantities": [{"quantity": "the level above the valence band, in eV", "methods_and_checks": ["DFT, in supercells of 120 to 224 sites, with the screened hybrid HSE06, r²SCAN with 1/ε∞ of exact exchange (DD-r²SCAN), the middle-range hybrid HISS and plain r²SCAN. Each has its own band edges and its own curves, along the line between the two charges' minima. A small v is a vacancy. HSE06's levels passed their lab check, missing 55 measured ones, mostly in Si, Ge and GaN, by 0.13 eV on average (10% of the gap), while HISS's and r²SCAN's failed it. HSE06's differences within a host missed by 0.14 eV, nearly their own mean size, its only three in oxides were about 0.4 eV too shallow, and no gate oxide or silicon nitride was checked."], "members": [{"member": "(+1/0)", "note": "Its own record has further notes.", "HSE06": 0.95, "DD-r²SCAN": 1.61, "HISS": 1.17, "r²SCAN": 0.52}, {"member": "(0/-1)", "note": "Its own record has further notes.", "HSE06": 1.3, "DD-r²SCAN": 2.12, "HISS": 1.59, "r²SCAN": 0.94}], "agreement": {"margin": 0.03, "all methods": {"on_each_member's_sign": {"agree": 2, "disagree": 0}, "on_each_pair's_order": {"disagree": 0}}, "DD-r²SCAN against HSE06": {"on_each_member's_sign": {"agree": 2, "disagree": 0}, "on_each_pair's_order": {"disagree": 0}, "mean_difference": 0.74, "mean_absolute_difference_as_percent_of_the_mean_size": 65.8, "mean_absolute_difference_in_changes_between_members_as_percent_of_their_mean_size": 45.7}, "HISS against HSE06": {"on_each_member's_sign": {"agree": 2, "disagree": 0}, "on_each_pair's_order": {"disagree": 0}, "mean_difference": 0.255, "mean_absolute_difference_as_percent_of_the_mean_size": 22.7, "mean_absolute_difference_in_changes_between_members_as_percent_of_their_mean_size": 20.0}, "r²SCAN against HSE06": {"on_each_member's_sign": {"agree": 2, "disagree": 0}, "on_each_pair's_order": {"disagree": 0}, "mean_difference": -0.395, "mean_absolute_difference_as_percent_of_the_mean_size": 35.1, "mean_absolute_difference_in_changes_between_members_as_percent_of_their_mean_size": 20.0}}}, {"quantity": "the mean of the two charges' relaxation energies, in eV", "methods_and_checks": ["DFT, in supercells of 120 to 224 sites, with the screened hybrid HSE06, r²SCAN with 1/ε∞ of exact exchange (DD-r²SCAN), the middle-range hybrid HISS and plain r²SCAN. Each has its own band edges and its own curves, along the line between the two charges' minima. A small v is a vacancy. These missed their lab check: 20 in HSE06, mostly in GaN, were too large by 0.17 eV on average (53% of their mean), as an offset and not a factor, though changes within a host were good to 28%."], "members": [{"member": "(+1/0)", "note": "Its own record has further notes.", "HSE06": 0.8, "DD-r²SCAN": 1.01, "HISS": 0.98, "r²SCAN": 0.67}, {"member": "(0/-1)", "note": "Its own record has further notes.", "HSE06": 0.87, "DD-r²SCAN": 1.23, "HISS": 1.18, "r²SCAN": 0.75}], "agreement": {"margin": 0.03, "all methods": {"on_each_member's_sign": {"agree": 2, "disagree": 0}, "on_each_pair's_order": {"disagree": 0}}, "DD-r²SCAN against HSE06": {"on_each_member's_sign": {"agree": 2, "disagree": 0}, "on_each_pair's_order": {"disagree": 0}, "mean_difference": 0.285, "mean_absolute_difference_as_percent_of_the_mean_size": 34.1, "mean_absolute_difference_in_changes_between_members_as_percent_of_their_mean_size": 214.3}, "HISS against HSE06": {"on_each_member's_sign": {"agree": 2, "disagree": 0}, "on_each_pair's_order": {"disagree": 0}, "mean_difference": 0.245, "mean_absolute_difference_as_percent_of_the_mean_size": 29.3, "mean_absolute_difference_in_changes_between_members_as_percent_of_their_mean_size": 185.7}, "r²SCAN against HSE06": {"on_each_member's_sign": {"agree": 2, "disagree": 0}, "on_each_pair's_order": {"disagree": 0}, "mean_difference": -0.125, "mean_absolute_difference_as_percent_of_the_mean_size": 15.0, "mean_absolute_difference_in_changes_between_members_as_percent_of_their_mean_size": 14.3}}}, {"quantity": "the classical barrier to capturing a hole, in eV, where the level is in the gap and the curves give one under 2.5", "methods_and_checks": ["DFT, in supercells of 120 to 224 sites, with the screened hybrid HSE06, r²SCAN with 1/ε∞ of exact exchange (DD-r²SCAN), the middle-range hybrid HISS and plain r²SCAN. Each has its own band edges and its own curves, along the line between the two charges' minima. A small v is a vacancy. These missed their lab check: half of 16 in HSE06 were 0.12 to 2.3 eV where the measured activation energy is under 0.09, so a high one doesn't show that the real capture is slow."], "members": [{"member": "(+1/0)", "note": "Its own record has further notes.", "HSE06": 0.01, "HISS": 0.02, "r²SCAN": 0.01}, {"member": "(0/-1)", "note": "Its own record has further notes. HSE06's, HISS's and r²SCAN's rest on an extended curve.", "HSE06": 0.07, "r²SCAN": 0.03}]}]}